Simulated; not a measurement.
{"material": "amorphous SiO₂/largely crystalline HfO₂ with an oxide layer of 75% Ba and 25% Nb", "family": "dipole layers between amorphous silica and largely crystalline hafnia", "design": {"dopant": "Nb", "codopant": "Ba", "share": 75}, "added_cations_1e14_per_cm2": {"Ba": 5.44, "Nb": 1.81}, "method": "Learned potentials made this structure. NEP89 quenched the two films, and PET-MAD relaxed them, and then, with every mass set to 25 u, melted the middle of the stack at 5000 K, held it at 3200 K for 4.5 ps, cooled it to 1400 K in 9 ps and then to 100 K, and relaxed it. r²SCAN at 500 eV (PAW, Γ point, dipole correction) then relaxed it for up to 12 steps, towards 0.12 eV/Å. Atoms tagged 0 stayed where the potentials put them, and those tagged 2 moved as one body. The undoped stacks' and crystalline oxides' values were calculated beforehand in the DFT code, with the same PAW files. A threshold shift is the vacuum step of a blank, which is the same stack with a layer of HfO₂, less this stack's.", "check_against_measurements": "This method missed its check: for six elements, differences between mean shifts were 0.32 V off, where 0.25 was allowed and predicting no change gives 0.44. That supports a large change's direction, and not its size. The other quantities are unchecked. No measured shift was compared for Ba. No measured shift was compared for Nb.", "limits": "There is no silicon channel, gate metal or fixed charge, and the layer was put at the interface by hand. The potentials have no explicit long-range electrostatics. PET-MAD's energies favour large dipoles more than r²SCAN's do, so it probably exaggerates differences between layers. The slab's free faces can set its gap. The melt's height is fixed by an assumed volume for each oxide, which the added thickness mostly repeats.", "note": "This is one small glass. Its step scatters from glass to glass by 0.6 to 1.2 V, depending on the layer, so only the mean of many is a prediction. A state's shares are as the DFT code divides it among the atoms, and another division would give other shares.", "zero_of_the_shifts": "The blank only adds HfO₂ to HfO₂, which should shift nothing, yet its vacuum step lies 0.26 ± 0.05 V from that of the stack with no layer, for an unknown cause. So the zero of these shifts is unsure by about that much, and those from the blank were mostly more negative than the measured ones.", "threshold_shift_of_all_cells_V": {"mean": -1.18, "standard_error": 0.075, "cells": 127, "mean_from_the_stack_with_no_layer": -0.92}, "r2SCAN": {"vacuum_step_hafnia_less_silica_eV": -0.766, "slab_gap_eV": 3.882, "highest_filled_state_shares": {"O": 0.95, "Si": 0.0, "Hf": 0.04, "Ba": 0.0, "Nb": 0.0}, "lowest_empty_state_shares": {"O": 0.36, "Si": 0.0, "Hf": 0.09, "Ba": 0.02, "Nb": 0.54}, "threshold_shift_V": -0.727, "largest_force_left_eV_per_angstrom": 0.114, "dopants": {"Ba": {"effective_coordination_number": 5.56, "oxygen_bond_angstrom": 2.716, "share_of_its_oxygens_on_Si": 0.46, "share_of_its_oxygens_on_Hf": 0.5}, "Nb": {"effective_coordination_number": 4.39, "oxygen_bond_angstrom": 1.923, "share_of_its_oxygens_on_Si": 0.0, "share_of_its_oxygens_on_Hf": 0.7}}, "Si_O_Si_bridges": 45, "oxygens_on_one_Si": 7, "O_O_bonds": 0}, "HSE06_on_that_structure": {"vacuum_step_hafnia_less_silica_eV": -0.92, "slab_gap_eV": 5.032}, "structure_from_the_learned_potentials": {"cell_angstrom": [10.5, 10.5, 30.0], "elements": "O Si Si O O Si Si O O Si O O Si O O O O O Si O O O O O O O O O Si O O Si O O O Si Si O O O Si O O O Si O O Si O O Si Si Si O Si O O O O Si O O Si Si Si O Si Si O O O O Hf Hf O Hf Hf O O O Hf Hf O O O O O O O O O O Hf O O O Hf Hf Hf O O O O O O Hf O Hf O O O O O O O O O Hf Hf Hf O O O Hf O O O Hf O O Hf Hf Hf O O Hf O O Hf O O Hf O Hf Ba Ba Ba O Nb O O Nb O O O O O O O O Ba Ba Ba", "tags": "1000101111101001001100001010101011101111000010000101110001101010001001101211121122121222121222211212211122211212112222212111111212112122221111221111111111111111111", "positions_angstrom": [[10.363, 0.283, 9.942], [2.773, 7.508, 6.284], [5.548, 6.995, 7.088], [3.584, 1.217, 8.029], [2.22, 1.624, 10.166], [3.217, 6.475, 8.794], [0.045, 4.574, 10.668], [0.072, 2.973, 10.112], [3.91, 10.266, 10.537], [4.418, 9.924, 12.062], [8.11, 2.55, 9.411], [2.497, 7.604, 7.884], [2.939, 0.213, 14.886], [8.548, 8.969, 6.126], [0.393, 4.509, 6.863], [0.499, 1.397, 12.227], [6.854, 7.806, 7.6], [10.115, 5.268, 9.226], [3.649, 1.143, 9.655], [4.608, 8.29, 12.169], [9.142, 8.653, 8.697], [6.147, 5.694, 6.327], [2.276, 0.732, 5.897], [8.913, 0.657, 7.663], [1.577, 4.416, 11.429], [10.33, 0.14, 5.519], [3.446, 10.332, 13.313], [8.212, 4.478, 7.57], [0.662, 1.563, 10.648], [4.796, 1.503, 5.747], [9.026, 4.275, 11.48], [2.027, 4.667, 6.817], [2.686, 6.75, 10.285], [8.226, 9.584, 12.242], [4.94, 2.075, 10.024], [0.05, 9.358, 9.117], [5.312, 3.625, 9.755], [4.071, 7.213, 14.515], [5.848, 0.186, 12.243], [2.048, 7.688, 12.551], [6.69, 4.342, 7.027], [7.545, 0.778, 5.403], [4.416, 7.71, 6.132], [2.776, 3.269, 6.407], [7.369, 0.254, 11.587], [5.593, 3.934, 8.169], [2.401, 5.958, 5.849], [9.656, 5.201, 7.678], [9.346, 6.672, 7.067], [7.785, 1.86, 11.924], [8.824, 0.057, 6.131], [3.197, 4.381, 11.7], [1.368, 7.22, 11.099], [0.791, 8.496, 10.282], [1.202, 10.078, 6.224], [2.55, 5.073, 8.305], [4.798, 6.534, 8.448], [0.088, 6.267, 11.383], [4.047, 4.452, 10.296], [6.364, 1.635, 6.16], [6.556, 3.995, 10.8], [6.475, 1.238, 7.742], [7.982, 3.142, 10.91], [3.366, 1.736, 6.514], [7.773, 1.135, 8.726], [0.888, 9.844, 7.815], [3.623, 7.232, 12.987], [8.456, 7.984, 7.392], [6.737, 3.186, 5.915], [3.772, 5.714, 12.473], [7.368, 0.14, 9.952], [1.851, 8.677, 5.631], [4.498, 1.594, 20.577], [4.59, 2.294, 24.171], [3.884, 1.445, 15.397], [8.144, 9.475, 20.093], [1.135, 3.759, 20.434], [2.839, 1.146, 24.595], [3.521, 6.807, 17.342], [6.559, 5.444, 14.698], [2.837, 10.212, 23.068], [6.342, 10.21, 23.066], [2.726, 4.897, 20.971], [4.59, 3.547, 22.589], [9.847, 4.658, 20.944], [6.342, 8.837, 24.536], [9.84, 8.836, 24.547], [8.101, 8.799, 22.585], [1.831, 7.497, 19.304], [2.838, 6.398, 24.596], [1.34, 10.332, 18.471], [4.59, 0.823, 22.78], [9.837, 4.956, 23.072], [8.089, 6.075, 22.776], [6.341, 1.145, 24.594], [6.089, 10.345, 20.908], [8.215, 3.564, 20.429], [4.589, 7.545, 24.168], [1.184, 0.493, 20.281], [1.082, 8.799, 22.585], [8.092, 3.549, 22.588], [1.647, 2.828, 16.775], [1.126, 5.011, 18.824], [4.052, 9.284, 18.644], [1.089, 0.826, 22.779], [2.836, 4.958, 23.075], [4.588, 6.072, 22.782], [4.924, 6.159, 16.03], [8.138, 10.479, 18.506], [6.341, 3.587, 24.542], [4.555, 6.8, 20.152], [8.092, 0.826, 22.776], [4.154, 4.123, 18.502], [2.533, 2.174, 20.474], [1.088, 3.548, 22.592], [2.835, 8.838, 24.536], [6.339, 6.397, 24.595], [8.092, 2.293, 24.17], [6.339, 4.959, 23.071], [7.236, 6.627, 18.571], [4.591, 8.797, 22.585], [6.54, 8.282, 19.522], [6.428, 7.405, 16.825], [4.713, 8.728, 20.388], [7.204, 5.177, 20.065], [8.996, 7.682, 19.405], [8.052, 3.085, 18.505], [8.091, 7.545, 24.167], [10.465, 2.151, 19.91], [9.835, 3.585, 24.546], [0.079, 6.785, 18.487], [3.511, 2.833, 16.932], [1.086, 7.546, 24.169], [3.205, 9.501, 15.926], [9.836, 6.393, 24.597], [9.84, 10.207, 23.07], [9.839, 1.142, 24.597], [1.087, 6.073, 22.781], [3.173, 5.842, 19.192], [6.313, 5.032, 17.474], [4.059, 4.321, 15.716], [2.38, 8.709, 17.617], [2.839, 3.588, 24.547], [1.089, 2.292, 24.174], [5.637, 2.962, 13.986], [1.155, 3.112, 14.073], [9.94, 1.613, 17.313], [8.887, 5.992, 17.423], [6.121, 3.289, 18.303], [3.129, 10.27, 20.941], [9.074, 3.99, 15.231], [8.271, 5.569, 15.566], [1.376, 0.583, 14.845], [0.642, 7.844, 16.987], [4.608, 1.641, 18.597], [6.221, 2.702, 20.351], [9.009, 6.764, 14.402], [6.085, 2.419, 16.714], [9.914, 10.167, 20.931], [3.498, 3.165, 12.668], [5.871, 10.076, 17.117], [0.121, 9.618, 13.256], [7.839, 6.864, 12.209]]}, "structure_after_r2SCAN": {"cell_angstrom": [10.5, 10.5, 30.0], "elements": "O Si Si O O Si Si O O Si O O Si O O O O O Si O O O O O O O O O Si O O Si O O O Si Si O O O Si O O O Si O O Si O O Si Si Si O Si O O O O Si O O Si Si Si O Si Si O O O O Hf Hf O Hf Hf O O O Hf Hf O O O O O O O O O O Hf O O O Hf Hf Hf O O O O O O Hf O Hf O O O O O O O O O Hf Hf Hf O O O Hf O O O Hf O O Hf Hf Hf O O Hf O O Hf O O Hf O Hf Ba Ba Ba O Nb O O Nb O O O O O O O O Ba Ba Ba", "tags": "1000101111101001001100001010101011101111000010000101110001101010001001101211121122121222121222211212211122211212112222212111111212112122221111221111111111111111111", "positions_angstrom": [[10.344, 0.286, 9.911], [2.773, 7.508, 6.284], [5.548, 6.995, 7.088], [3.584, 1.217, 8.029], [2.198, 1.599, 10.166], [3.217, 6.475, 8.794], [0.05, 4.586, 10.667], [0.049, 2.961, 10.158], [3.98, 10.265, 10.399], [4.471, 9.944, 11.918], [8.118, 2.558, 9.38], [2.497, 7.604, 7.884], [3.084, 0.374, 14.671], [8.548, 8.969, 6.126], [0.393, 4.509, 6.863], [0.48, 1.328, 12.231], [6.854, 7.806, 7.6], [10.115, 5.268, 9.226], [3.635, 1.167, 9.641], [4.624, 8.308, 11.958], [9.142, 8.653, 8.697], [6.147, 5.694, 6.327], [2.276, 0.732, 5.897], [8.913, 0.657, 7.663], [1.607, 4.437, 11.345], [10.33, 0.14, 5.519], [3.468, 10.423, 13.1], [8.212, 4.478, 7.57], [0.642, 1.531, 10.663], [4.796, 1.503, 5.747], [9.028, 4.305, 11.464], [2.027, 4.667, 6.817], [2.68, 6.761, 10.272], [8.311, 9.632, 12.274], [4.906, 2.116, 10.031], [0.05, 9.358, 9.117], [5.324, 3.644, 9.751], [4.26, 7.368, 14.321], [5.907, 0.166, 12.183], [2.078, 7.717, 12.518], [6.69, 4.342, 7.027], [7.545, 0.778, 5.403], [4.416, 7.71, 6.132], [2.776, 3.269, 6.407], [7.441, 0.263, 11.58], [5.593, 3.934, 8.169], [2.401, 5.958, 5.849], [9.656, 5.201, 7.678], [9.346, 6.672, 7.067], [7.835, 1.872, 11.896], [8.824, 0.057, 6.131], [3.216, 4.418, 11.631], [1.368, 7.233, 11.09], [0.788, 8.499, 10.271], [1.202, 10.078, 6.224], [2.55, 5.073, 8.305], [4.798, 6.534, 8.448], [0.104, 6.266, 11.383], [4.094, 4.543, 10.249], [6.364, 1.635, 6.16], [6.579, 3.982, 10.784], [6.475, 1.238, 7.742], [8.022, 3.151, 10.879], [3.366, 1.736, 6.514], [7.773, 1.135, 8.726], [0.888, 9.844, 7.815], [3.679, 7.286, 12.85], [8.456, 7.984, 7.392], [6.737, 3.186, 5.915], [3.767, 5.735, 12.439], [7.403, 0.134, 9.946], [1.851, 8.677, 5.631], [4.769, 1.852, 20.189], [4.851, 2.595, 23.768], [4.027, 1.632, 15.129], [8.409, 9.728, 19.719], [1.391, 4.035, 20.039], [3.1, 1.446, 24.192], [3.754, 7.046, 17.012], [6.752, 5.637, 14.351], [3.098, 10.512, 22.665], [6.603, 10.511, 22.663], [2.985, 5.165, 20.591], [4.851, 3.848, 22.186], [10.111, 4.974, 20.53], [6.603, 9.138, 24.133], [10.101, 9.137, 24.144], [8.362, 9.1, 22.182], [2.092, 7.737, 18.989], [3.098, 6.699, 24.193], [1.59, 10.589, 18.139], [4.851, 1.123, 22.377], [10.098, 5.257, 22.669], [8.35, 6.376, 22.373], [6.602, 1.446, 24.191], [6.329, 10.633, 20.508], [8.527, 3.792, 20.053], [4.85, 7.845, 23.765], [1.442, 0.785, 19.926], [1.342, 9.099, 22.182], [8.353, 3.85, 22.184], [1.852, 3.068, 16.557], [1.425, 5.264, 18.429], [4.312, 9.541, 18.296], [1.35, 1.127, 22.376], [3.097, 5.259, 22.671], [4.849, 6.373, 22.378], [5.158, 6.304, 15.757], [8.375, 10.692, 18.105], [6.602, 3.887, 24.139], [4.876, 7.045, 19.732], [8.353, 1.126, 22.373], [4.503, 4.404, 18.116], [2.792, 2.459, 20.037], [1.349, 3.848, 22.189], [3.096, 9.139, 24.133], [6.6, 6.698, 24.192], [8.353, 2.593, 23.767], [6.6, 5.26, 22.668], [7.497, 6.852, 18.286], [4.852, 9.098, 22.182], [6.81, 8.546, 19.185], [6.675, 7.57, 16.524], [4.987, 8.975, 20.018], [7.455, 5.39, 19.724], [9.245, 7.942, 19.072], [8.339, 3.32, 18.135], [8.352, 7.845, 23.764], [10.666, 2.441, 19.586], [10.096, 3.885, 24.143], [0.329, 7.017, 18.17], [3.71, 3.026, 16.652], [1.347, 7.846, 23.766], [3.483, 9.661, 15.65], [10.097, 6.694, 24.194], [10.101, 10.507, 22.667], [10.1, 1.442, 24.194], [1.348, 6.374, 22.378], [3.456, 6.084, 18.829], [6.714, 5.197, 17.038], [4.298, 4.483, 15.425], [2.615, 8.942, 17.33], [3.1, 3.888, 24.144], [1.35, 2.592, 23.771], [5.776, 3.138, 13.724], [1.194, 3.192, 13.921], [10.136, 1.802, 16.989], [9.154, 6.181, 17.183], [6.419, 3.456, 17.894], [3.378, 10.558, 20.553], [9.225, 4.101, 15.032], [8.416, 5.674, 15.39], [1.513, 0.692, 14.771], [0.869, 8.089, 16.666], [4.85, 1.893, 18.204], [6.504, 2.911, 19.93], [9.189, 6.906, 14.282], [6.431, 2.535, 16.332], [10.164, 10.46, 20.539], [3.527, 3.173, 12.544], [6.109, 10.228, 16.704], [0.177, 9.522, 13.428], [7.807, 6.92, 12.183]]}, "run_times": ["melt and quench of 2 cells with the learned potential PET-MAD, 64 runs (163 atoms): 2,901 to 10,385 s each on 4 vCPUs (AMD EPYC, Intel Xeon).", "r²SCAN relaxation, 127 runs (163 atoms): 127 to 1,508 s each on 16 vCPUs (AMD EPYC, Intel Xeon).", "HSE06 single point, 4 runs (163 atoms): 476 to 915 s each on 16 vCPUs (AMD EPYC, Intel Xeon)."]}